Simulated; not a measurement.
{"series": "Ions by the loss of OSiH3 from SiClₙ(OSiH3), in the gas", "what_changes": "the number of Cl ligands, n", "about": "These values are gathered from the members' own records, and the series may have further members that aren't given here. A pair of members is compared in the methods that have both. The methods disagree on it if two put it in opposite orders, each by more than any stated margin, and it's otherwise too close to tell if one is within that margin. Signs are counted likewise. A percentage is null where the mean size is within the margin. Agreement between methods doesn't show that they're right.", "quantities": [{"quantity": "the threshold at 0 K of dissociative attachment, with the electron on what is lost, in eV", "methods_and_checks": ["A threshold is the least energy that an electron has to bring for the parts at rest, with no barrier or resonance calculated, and a negative one means that the step gives out energy. Single points in PySCF, in a triple-zeta basis with diffuse functions (quadruple zeta for CCSD(T)), on ωB97X-D3(BJ) structures, with a shared spin–orbit shift and, unless the value is vertical, zero-point energy. A member may never have been made. Each ion has the lowest form that any start reached. Other isomers weren't searched for, and may lie lower. Thresholds of attachment aren't checked against measurements."], "members": [{"member": "e⁻ + Si(OSiH3) → Si + SiH3O⁻", "ωB97M-V": 2.06, "PBE0-D3(BJ)": 2.01, "r²SCAN-D4": 1.95, "B2GP-PLYP-D3(BJ)": 2.06, "CCSD(T)": 1.96}, {"member": "e⁻ + SiCl(OSiH3) → SiCl + SiH3O⁻", "ωB97M-V": 2.35, "PBE0-D3(BJ)": 2.2, "r²SCAN-D4": 2.15, "B2GP-PLYP-D3(BJ)": 2.32, "CCSD(T)": 2.27}, {"member": "e⁻ + SiCl2(OSiH3) → SiCl2 + SiH3O⁻", "ωB97M-V": 0.44, "PBE0-D3(BJ)": 0.73, "r²SCAN-D4": 0.81, "B2GP-PLYP-D3(BJ)": 0.71, "CCSD(T)": 0.58}, {"member": "e⁻ + SiCl3(OSiH3) → SiCl3 + SiH3O⁻", "ωB97M-V": 2.63, "PBE0-D3(BJ)": 2.44, "r²SCAN-D4": 2.35, "B2GP-PLYP-D3(BJ)": 2.61, "CCSD(T)": 2.64}], "agreement": {"margin": 0.05, "all methods": {"on_each_member's_sign": {"agree": 4, "disagree": 0}, "on_each_pair's_order": {"agree": 6, "disagree": 0}}, "PBE0-D3(BJ) against ωB97M-V": {"on_each_member's_sign": {"agree": 4, "disagree": 0}, "on_each_pair's_order": {"agree": 6, "disagree": 0}, "mean_difference": -0.025, "mean_absolute_difference_as_percent_of_the_mean_size": 9.1, "mean_absolute_difference_in_changes_between_members_as_percent_of_their_mean_size": 22.4}, "r²SCAN-D4 against ωB97M-V": {"on_each_member's_sign": {"agree": 4, "disagree": 0}, "on_each_pair's_order": {"agree": 6, "disagree": 0}, "mean_difference": -0.055, "mean_absolute_difference_as_percent_of_the_mean_size": 12.8, "mean_absolute_difference_in_changes_between_members_as_percent_of_their_mean_size": 29.7}, "B2GP-PLYP-D3(BJ) against ωB97M-V": {"on_each_member's_sign": {"agree": 4, "disagree": 0}, "on_each_pair's_order": {"agree": 6, "disagree": 0}, "mean_difference": 0.055, "mean_absolute_difference_as_percent_of_the_mean_size": 4.3, "mean_absolute_difference_in_changes_between_members_as_percent_of_their_mean_size": 13.4}, "CCSD(T) against ωB97M-V": {"on_each_member's_sign": {"agree": 4, "disagree": 0}, "on_each_pair's_order": {"agree": 6, "disagree": 0}, "mean_difference": -0.0075, "mean_absolute_difference_as_percent_of_the_mean_size": 4.4, "mean_absolute_difference_in_changes_between_members_as_percent_of_their_mean_size": 11.8}}}, {"quantity": "the threshold at 0 K of dissociative ionisation, in eV", "methods_and_checks": ["A threshold is the least energy that an electron has to bring for the parts at rest, with no barrier or resonance calculated, and a negative one means that the step gives out energy. Single points in PySCF, in a triple-zeta basis with diffuse functions (quadruple zeta for CCSD(T)), on ωB97X-D3(BJ) structures, with a shared spin–orbit shift and, unless the value is vertical, zero-point energy. A member may never have been made. Each ion has the lowest form that any start reached. Other isomers weren't searched for, and may lie lower. The check that follows covers only the members that are marked as within it. On 16 measured thresholds of dissociative ionisation (of halomethanes, three hydrides and three carbonyls), ωB97M-V is off by a mean of 0.25 eV (2.1%), which passes the limit of 3% that was set beforehand, as do its trends."], "members": [{"member": "e⁻ + Si(OSiH3) → Si⁺ + SiH3O + 2 e⁻", "ωB97M-V": 13.12, "PBE0-D3(BJ)": 13.26, "r²SCAN-D4": 13.33, "B2GP-PLYP-D3(BJ)": 13.26, "CCSD(T)": 13.34}, {"member": "e⁻ + SiCl(OSiH3) → SiCl⁺ + SiH3O + 2 e⁻", "ωB97M-V": 12.64, "PBE0-D3(BJ)": 12.7, "r²SCAN-D4": 12.71, "B2GP-PLYP-D3(BJ)": 12.8, "CCSD(T)": 12.84}, {"member": "e⁻ + SiCl2(OSiH3) → SiCl2⁺ + SiH3O + 2 e⁻", "ωB97M-V": 13.23, "PBE0-D3(BJ)": 13.25, "r²SCAN-D4": 13.22, "B2GP-PLYP-D3(BJ)": 13.42, "CCSD(T)": 13.47}, {"member": "e⁻ + SiCl3(OSiH3) → SiCl3⁺ + SiH3O + 2 e⁻", "ωB97M-V": 13.55, "PBE0-D3(BJ)": 13.45, "r²SCAN-D4": 13.41, "B2GP-PLYP-D3(BJ)": 13.65, "CCSD(T)": 13.73}], "agreement": {"margin": 0.05, "all methods": {"on_each_member's_sign": {"agree": 4, "disagree": 0}, "on_each_pair's_order": {"agree": 5, "disagree": 1}}, "PBE0-D3(BJ) against ωB97M-V": {"on_each_member's_sign": {"agree": 4, "disagree": 0}, "on_each_pair's_order": {"agree": 5, "disagree": 0, "too_close_to_tell": 1}, "mean_difference": 0.03, "mean_absolute_difference_as_percent_of_the_mean_size": 0.6, "mean_absolute_difference_in_changes_between_members_as_percent_of_their_mean_size": 26.8}, "r²SCAN-D4 against ωB97M-V": {"on_each_member's_sign": {"agree": 4, "disagree": 0}, "on_each_pair's_order": {"agree": 5, "disagree": 1}, "mean_difference": 0.0325, "mean_absolute_difference_as_percent_of_the_mean_size": 0.8, "mean_absolute_difference_in_changes_between_members_as_percent_of_their_mean_size": 39.8}, "B2GP-PLYP-D3(BJ) against ωB97M-V": {"on_each_member's_sign": {"agree": 4, "disagree": 0}, "on_each_pair's_order": {"agree": 6, "disagree": 0}, "mean_difference": 0.147, "mean_absolute_difference_as_percent_of_the_mean_size": 1.1, "mean_absolute_difference_in_changes_between_members_as_percent_of_their_mean_size": 10.2}, "CCSD(T) against ωB97M-V": {"on_each_member's_sign": {"agree": 4, "disagree": 0}, "on_each_pair's_order": {"agree": 6, "disagree": 0}, "mean_difference": 0.21, "mean_absolute_difference_as_percent_of_the_mean_size": 1.6, "mean_absolute_difference_in_changes_between_members_as_percent_of_their_mean_size": 7.0}}}, {"quantity": "the threshold at 0 K of dissociative attachment, with the electron on what remains, in eV", "methods_and_checks": ["A threshold is the least energy that an electron has to bring for the parts at rest, with no barrier or resonance calculated, and a negative one means that the step gives out energy. Single points in PySCF, in a triple-zeta basis with diffuse functions (quadruple zeta for CCSD(T)), on ωB97X-D3(BJ) structures, with a shared spin–orbit shift and, unless the value is vertical, zero-point energy. A member may never have been made. Each ion has the lowest form that any start reached. Other isomers weren't searched for, and may lie lower. Thresholds of attachment aren't checked against measurements."], "members": [{"member": "e⁻ + Si(OSiH3) → Si⁻ + SiH3O", "ωB97M-V": 3.95, "PBE0-D3(BJ)": 3.62, "r²SCAN-D4": 3.51, "B2GP-PLYP-D3(BJ)": 4.01, "CCSD(T)": 3.82}, {"member": "e⁻ + SiCl(OSiH3) → SiCl⁻ + SiH3O", "ωB97M-V": 4.41, "PBE0-D3(BJ)": 3.96, "r²SCAN-D4": 3.86, "B2GP-PLYP-D3(BJ)": 4.36, "CCSD(T)": 4.31}, {"member": "e⁻ + SiCl2(OSiH3) → SiCl2⁻ + SiH3O", "ωB97M-V": 2.53, "PBE0-D3(BJ)": 2.49, "r²SCAN-D4": 2.54, "B2GP-PLYP-D3(BJ)": 2.75, "CCSD(T)": 2.68}, {"member": "e⁻ + SiCl3(OSiH3) → SiCl3⁻ + SiH3O", "ωB97M-V": 2.77, "PBE0-D3(BJ)": 2.7, "r²SCAN-D4": 2.74, "B2GP-PLYP-D3(BJ)": 2.97, "CCSD(T)": 2.99}], "agreement": {"margin": 0.05, "all methods": {"on_each_member's_sign": {"agree": 4, "disagree": 0}, "on_each_pair's_order": {"agree": 6, "disagree": 0}}, "PBE0-D3(BJ) against ωB97M-V": {"on_each_member's_sign": {"agree": 4, "disagree": 0}, "on_each_pair's_order": {"agree": 6, "disagree": 0}, "mean_difference": -0.222, "mean_absolute_difference_as_percent_of_the_mean_size": 6.5, "mean_absolute_difference_in_changes_between_members_as_percent_of_their_mean_size": 21.8}, "r²SCAN-D4 against ωB97M-V": {"on_each_member's_sign": {"agree": 4, "disagree": 0}, "on_each_pair's_order": {"agree": 6, "disagree": 0}, "mean_difference": -0.253, "mean_absolute_difference_as_percent_of_the_mean_size": 7.5, "mean_absolute_difference_in_changes_between_members_as_percent_of_their_mean_size": 30.6}, "B2GP-PLYP-D3(BJ) against ωB97M-V": {"on_each_member's_sign": {"agree": 4, "disagree": 0}, "on_each_pair's_order": {"agree": 6, "disagree": 0}, "mean_difference": 0.108, "mean_absolute_difference_as_percent_of_the_mean_size": 3.9, "mean_absolute_difference_in_changes_between_members_as_percent_of_their_mean_size": 13.9}, "CCSD(T) against ωB97M-V": {"on_each_member's_sign": {"agree": 4, "disagree": 0}, "on_each_pair's_order": {"agree": 6, "disagree": 0}, "mean_difference": 0.035, "mean_absolute_difference_as_percent_of_the_mean_size": 4.4, "mean_absolute_difference_in_changes_between_members_as_percent_of_their_mean_size": 19.1}}}]}